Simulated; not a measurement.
{"formula": "Ba4Cu3Ge20", "space_group": "Pm-3n", "property": "sound speeds, the Debye temperature, and rough estimates of the thermal conductivity", "method": {"name": "Christoffel's equation for sound, starting from the crystal as relaxed in rVV10", "program": "VASP 6.6.1", "in_general": "The elastic constants, from strained cells in the ground state's own method, give the speeds and the Debye temperature. Cahill's model gives the conductivity of a glass, and Slack's formula a rough one for the crystal, with no scattering calculated and the anharmonicity guessed from Poisson's ratio. In our test on 51 measured crystals, with r²SCAN's elastic constants, Slack's was typically off by a factor of 2.6, either way. The ground state's own program gives the stresses. Our own scripts fit the elastic constants to them, and apply the published formulas."}, "caution": "Some of these results are doubtful; see the notes after them.", "values": {"longitudinal_sound_speed_of_a_polycrystal_in_km/s": null, "shear_sound_speed_of_a_polycrystal_in_km/s": null, "Debye_mean_of_the_sound_speeds_in_km/s": null, "highest_sound_speed_in_any_direction_in_km/s": null, "lowest_sound_speed_in_any_direction_in_km/s": null, "acoustic_impedance_of_a_polycrystal_in_MRayl": null, "Debye_temperature_from_the_elastic_constants_in_K": null, "least_lattice_thermal_conductivity_at_300_K_by_Cahill's_model_in_W/(m_K)": null, "lattice_thermal_conductivity_at_300_K_by_Slack's_formula_in_W/(m_K)": null}, "structure": {"cell": {"a": 10.901}, "sites": [["Ba", "2a", 0, 0, 0], ["Ba", "6c", 0.25, 0, 0.5], ["Cu", "6d", 0.25, 0.5, 0], ["Ge", "16i", 0.183, 0.183, 0.183], ["Ge", "24k", 0, 0.1194, 0.3179]], "relaxed_in": "rVV10", "starting_structure": "a measured one from the Crystallography Open Database"}, "notes_on_the_results": {"notes": ["Sound, from the elastic constants by VASP's rVV10: not settled, since a strained cell's calculation failed."]}, "run_times": {"this_calculation": ["The learned potential PET-OMat, finite-difference Hessian to precondition DFT's relaxation, 2 runs (54 atoms): 18 to 19 s each on 4 vCPUs (AMD EPYC).", "VASP, rVV10 relaxation in a fixed cell for the elastic constants, unfinished (54 atoms, 6×6×6 k-mesh): 5.0 h on 32 vCPUs (Intel Xeon).", "Together these used 160 vCPU-hours."]}}